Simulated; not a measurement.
{"formula": "La2RuAu", "space_group": "Amm2", "property": "electric field gradients and quadrupole couplings", "method": {"name": "r²SCAN", "program": "dft", "known_error": "These runs use's own PAW data, which differ from the ground state's."}, "notes": ["The gradients are for atoms at rest. Vzz is the tensor's principal value of largest size. A coupling is the size of eQVzz/h, for the isotope's tabulated quadrupole moment Q (Stone, IAEA, INDC(NDS)-0833, 2021). A site's number counts its element's sites in the structure's order.", "Spin–orbit coupling is left out, which can move the gradients at and beside Au. In our tests it moved some heavy elements' by next to nothing, and Bi's in Bi₂Se₃ by over half."], "caution": "Some of these results are doubtful; see the notes after them.", "structure": {"cell": {"a": 4.4, "b": 4.203, "c": 11.117}, "sites": [["La", "2a", 0, 0, 0], ["La", "2b", 0.5, 0, 0.2969], ["Ru", "2a", 0, 0, 0.7882], ["Au", "2b", 0.5, 0, 0.5878]], "relaxed_in": "r²SCAN", "starting_structure": "a calculated one from the Open Quantum Materials Database"}, "values": {"sites": {"La1": {"Vzz_1e21_V_per_m2": 24.7, "asymmetry": 0.07, "isotope": "139La", "quadrupole_coupling_size_MHz": 123, "highest_NQR_line_MHz": 26.3}, "La2": {"Vzz_1e21_V_per_m2": -2.69, "asymmetry": 0.19, "isotope": "139La", "quadrupole_coupling_size_MHz": 13.4, "highest_NQR_line_MHz": 2.86}, "Ru": {"Vzz_1e21_V_per_m2": 4.41, "asymmetry": 0.96, "isotope": "101Ru", "quadrupole_coupling_size_MHz": 49.0, "highest_NQR_line_MHz": 13.0}, "Au": {"Vzz_1e21_V_per_m2": 20.6, "asymmetry": 0.49, "Vzz_axis": "along b", "isotope": "197Au", "quadrupole_coupling_size_MHz": 273, "highest_NQR_line_MHz": 142}}}, "ground_state": {"method": "r²SCAN", "program": "dft", "energy_above_hull_meV_per_atom": 3, "magnetic_order": "none"}, "notes_on_the_results": {"notes": ["By Löwdin's projections in the DFT code, Au's d orbitals hold 9.59 electrons, and dxy + dx²−y² − (dxz + dyz)/2 − dz² is 0.00, with z along the axis of Vzz. These counts move charge from anions to cations, so they compare only between sites with like neighbours, and to about 0.03 electron. A positive imbalance makes Vzz more positive, but uneven p orbitals, which aren't counted, often outweigh it.", "The gradient at Au is less sure than the known error says. Those of linear gold(I) were 11 to 38% too small, and those of square-planar gold(III) up to 1.9 mm/s off, most of all where the measured one is near zero.", "At La1, La2 and Ru, a coarser mesh of k-points may change the gradient by up to a quarter, or by 0.04 × 10²¹ V/m² where it is small.", "Where the asymmetry is near 1, Vzz's sign and axis say little."]}, "run_times": {"this_property": ["r²SCAN single point with electric field gradients (4 atoms, 10,164 k-points): 87 s on 16 vCPUs (Intel Xeon).", "r²SCAN single point with electric field gradients on a coarser k-mesh as a check (4 atoms, 3,840 k-points): 2.7 min on 4 vCPUs (Intel Xeon).", "r²SCAN single point (4 atoms, 2,112 k-points): 50 s on 4 vCPUs (AMD EPYC).", "Together these used 37 vCPU-minutes."]}}